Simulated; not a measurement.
{"title": "Alkene elimination, on hydroxylated α-Al₂O₃(0001), with 15.3 bridging OH per nm²: first AlMe₂(OiPr) monomer binds at O–H and loses Me as CH₄; and in this step the grafted group's OiPr loses an alkene", "sort": "alkene elimination", "process": "Steps of this sort occur in a precursor's thermal decomposition, as in chemical vapour deposition. These molecules and this surface are one of many combinations that were calculated for comparison, and need not be a working process.", "equation": "O–AlMe(OiPr)* → O–AlMe(OH)* + MeCH=CH₂", "notation": "A star marks what is bound to the surface. The atoms before a grafted atom count the surface's hydrogens that its ligands have taken, and it may be bonded to more. Me is methyl and OiPr is isopropoxo.", "surface": "hydroxylated α-Al₂O₃(0001), with 15.3 bridging OH per nm², carrying the product of O–H* + AlMe₂(OiPr) → O–AlMe(OiPr)* + CH₄. Its Al atom is bonded to one O and one OH of the face's own", "molecules": ["AlMe₂(OiPr), isopropoxodimethylaluminium (DMAI)"], "series": [{"series": "on several surfaces: first AlMe₂(OiPr) monomer binds at X–H and loses Me as CH₄; and in this step the grafted group's OiPr loses an alkene", "what_changes": "the surface", "here": "hydroxylated α-Al₂O₃(0001), with 15.3 bridging OH per nm²"}], "method": {"slab": "The slab was cut from the bulk crystal, with 4 Al–O₃–Al layers, of which the lowest is held. Each outer Al was replaced by three H. Its back is bare and relaxed. The cell has r²SCAN+rVV10's own lattice constants. For this record DFT relaxed all but the 35 held atoms of the slab's 169 (Al₅₀C₄H₃₀O₈₅), in a periodic cell of 12.58 by 12.58 Å at 120° (1.37 nm²) that is 25 Å high.", "dft": "Plane-wave PAW DFT in our DFT code, with a cutoff of 540 eV (around which the plane waves fade out), the Γ point alone, Gaussian smearing of 0.01 eV and a dipole correction. Each gas is one molecule in a box, at the same cutoff. Structures were converged on r²SCAN+rVV10's own forces, to 0.03 eV/Å unless a doubt says otherwise, by our optimiser, in which a learned potential only chooses the next point. Each energy is then a single point with a search for lower electronic states, magnetic ones included. The values in HSE06-D3(BJ), rev-vdW-DF2, RPBE and ωB97M-V are such single points on r²SCAN+rVV10's structures, and not those methods' own minima or saddles. RPBE has no dispersion term, so can put a state that dispersion binds, as it does a large adsorbed molecule, far too high.", "search": "Paths were searched with the potential PET-MAD (PET-MAD-S 1.6, learned from r²SCAN without spin), with D3(BJ) added. From 2 choices of reacting atoms it relaxed 192 poses with the bonds half made, tried to climb from 32 of them to saddles, and drove the bonds from 20 other starts, and found 50 paths, repeats included. The choices were of these sorts: through a ring of four atoms; with the hydrogen passed on by an OH bonded to two Al. A second learned potential made 132 further searches for saddles. 5 of the lowest paths were then tried in DFT. The record gives one that runs downhill from the gas if there is one, and otherwise the lowest, preferring those without side reactions. Each saddle has a negative curvature in DFT, and was followed down on both sides. A lower path, or another reaction altogether, may exist.", "zero_point_terms": "They are harmonic, from the vibrations of 16 atoms at and around the reacting bonds, with all the others held. Each is for r²SCAN+rVV10's own states, and needn't suit a method whose value is between others.", "warnings": "The optimiser's points go through the program's interface for dynamics, which can warn of a trajectory's energy whenever the search jumps to an unrelated structure. A real change of electronic state at a given structure shows against its single point, and is then listed as a doubt."}, "known_errors": ["This sort of step hasn't been checked against measurements. Where 17 of our saddles' energies from the gas were set against experiments, mostly for small molecules on silicon and metals, r²SCAN+rVV10 was off by 0.38 eV on average (70% of their mean size), and too low in 16. On the same structures the error was 0.30 eV (55%) in rev-vdW-DF2, 0.28 eV (51%) in RPBE.", "In 97 random steps of this kind, searched with one potential, a second search with twice the tries found a path more than 0.1 eV lower, or one with no barrier, in 16, where barriers averaged 0.9 eV. Three slower ones hadn't ended, and neither search can find a mechanism that wasn't among its routes.", "On our structures, mostly of non-metals, VASP's single points repeated 133 of r²SCAN+rVV10's barriers to 0.008 eV on average (1% of their mean size), and 159 reaction energies to 0.012 eV (1%). A finer k-mesh moved such values by under 0.01 eV on average (under 1%), and by 0.17 eV at most.", "Energies are electronic ones, extrapolated to no smearing, with no zero-point, thermal or entropy terms and no spin–orbit coupling. They hold for this slab and coverage, and the slab's size wasn't varied for this case."], "reacting_bonds": {"site_and_mechanism": "with the hydrogen passed on by an OH bonded to two Al", "bonds_to_form": ["O133–H164", "O162–H148"], "bonds_to_break": ["O162–C160", "C159–H164", "O133–H148"]}, "outcome": "One saddle was found on the path.", "values": [{"quantity": "barrier", "definition": "The energy of the saddle less that of the surface before the step.", "eV": {"r²SCAN+rVV10": 2.08, "HSE06-D3(BJ)": 2.16, "rev-vdW-DF2": 2.02, "RPBE": 2.18, "ωB97M-V": 2.2}, "agreement": "The slab's 4 methods with dispersion span 0.18 eV, or 9% of r²SCAN+rVV10's value.", "zero_point_term_to_add_eV": {"r²SCAN+rVV10": -0.08}}, {"quantity": "reverse barrier", "definition": "The energy of the saddle less that of the path's end.", "eV": {"r²SCAN+rVV10": 1.62, "HSE06-D3(BJ)": 1.68, "rev-vdW-DF2": 1.59, "RPBE": 1.78, "ωB97M-V": 1.82}, "agreement": "The slab's 4 methods with dispersion span 0.23 eV, or 14% of r²SCAN+rVV10's value.", "zero_point_term_to_add_eV": {"r²SCAN+rVV10": 0.0}}, {"quantity": "reaction energy", "definition": "The energy of the products apart less that of the surface before the step. It's negative where the step releases energy. The surface after was relaxed from this path's end, and may not be in its lowest form.", "eV": {"r²SCAN+rVV10": 0.89, "HSE06-D3(BJ)": 0.94, "rev-vdW-DF2": 0.8, "RPBE": 0.22, "ωB97M-V": 0.84}, "agreement": "The slab's 4 methods with dispersion agree on the sign, and span 0.14 eV, or 16% of r²SCAN+rVV10's value. RPBE, without dispersion, has the same sign as r²SCAN+rVV10.", "zero_point_term_to_add_eV": {"r²SCAN+rVV10": -0.13}}, {"quantity": "reaction energy before anything leaves", "definition": "The energy of the path's end less that of the surface before the step.", "eV": {"r²SCAN+rVV10": 0.46, "HSE06-D3(BJ)": 0.48, "rev-vdW-DF2": 0.43, "RPBE": 0.39, "ωB97M-V": 0.38}, "agreement": "The slab's 4 methods with dispersion agree on the sign, and span 0.10 eV, or 22% of r²SCAN+rVV10's value. RPBE, without dispersion, has the same sign as r²SCAN+rVV10.", "zero_point_term_to_add_eV": {"r²SCAN+rVV10": -0.09}}, {"quantity": "desorption energy of what leaves", "definition": "The energy of the products apart less that of the path's end. It includes the surface's relaxation afterwards, and no barrier to it was searched for.", "eV": {"r²SCAN+rVV10": 0.44, "HSE06-D3(BJ)": 0.46, "rev-vdW-DF2": 0.37, "RPBE": -0.17, "ωB97M-V": 0.45}, "agreement": "The slab's 4 methods with dispersion agree on the sign, and span 0.09 eV, or 20% of r²SCAN+rVV10's value. RPBE, without dispersion, has the opposite sign to r²SCAN+rVV10.", "zero_point_term_to_add_eV": {"r²SCAN+rVV10": -0.04}}], "rate_constants": {"about": "log₁₀ of rates in s⁻¹ over one saddle at one site, by harmonic transition-state theory. Each takes its method's energies, and r²SCAN+rVV10's quantum vibrations of the atoms that the zero-point terms cover, with those under 50 cm⁻¹ raised to that. The spread is that of the methods with dispersion. It isn't the whole error, since tunnelling, other paths, anharmonic motion and the other atoms' entropy are left out. None is given where a barrier is too low for the theory, or from a molecule that the method binds by under 3kT. They haven't been checked against measurements, and aren't rates of growth or etching.", "tables": [{"of": "From the surface before the step over the saddle.", "rates": [{"celsius": 100, "log10_per_second": {"r²SCAN+rVV10": -14.5, "HSE06-D3(BJ)": -15.5, "rev-vdW-DF2": -13.7, "RPBE": -15.8, "ωB97M-V": -16.1}, "spread_in_decades": 2.4}, {"celsius": 200, "log10_per_second": {"r²SCAN+rVV10": -8.7, "HSE06-D3(BJ)": -9.6, "rev-vdW-DF2": -8.1, "RPBE": -9.8, "ωB97M-V": -10.0}, "spread_in_decades": 1.9}, {"celsius": 300, "log10_per_second": {"r²SCAN+rVV10": -5.0, "HSE06-D3(BJ)": -5.6, "rev-vdW-DF2": -4.5, "RPBE": -5.8, "ωB97M-V": -6.0}, "spread_in_decades": 1.5}, {"celsius": 400, "log10_per_second": {"r²SCAN+rVV10": -2.3, "HSE06-D3(BJ)": -2.9, "rev-vdW-DF2": -1.9, "RPBE": -3.0, "ωB97M-V": -3.2}, "spread_in_decades": 1.3}]}, {"of": "Backwards from the path's end over the saddle. The molecule can desorb instead, so this doesn't rank gases by how readily they react.", "rates": [{"celsius": 100, "log10_per_second": {"r²SCAN+rVV10": -10.6, "HSE06-D3(BJ)": -11.3, "rev-vdW-DF2": -10.1, "RPBE": null, "ωB97M-V": -13.2}, "spread_in_decades": 3.1}, {"celsius": 200, "log10_per_second": {"r²SCAN+rVV10": -6.0, "HSE06-D3(BJ)": -6.7, "rev-vdW-DF2": -5.7, "RPBE": null, "ωB97M-V": -8.1}, "spread_in_decades": 2.4}, {"celsius": 300, "log10_per_second": {"r²SCAN+rVV10": -3.1, "HSE06-D3(BJ)": -3.6, "rev-vdW-DF2": -2.8, "RPBE": null, "ωB97M-V": -4.8}, "spread_in_decades": 2.0}, {"celsius": 400, "log10_per_second": {"r²SCAN+rVV10": -1.0, "HSE06-D3(BJ)": -1.5, "rev-vdW-DF2": -0.8, "RPBE": null, "ωB97M-V": -2.5}, "spread_in_decades": 1.7}]}]}, "notes": ["A separate search over sites and conformers found no product of this equation alone that lies more than 0.05 eV below this path's."], "states": {"about": "All of these are r²SCAN+rVV10's, unless a key names another method. An atom's number is its place in the cell, and a bonded neighbour is any atom within about 1.3 times the sum of the covalent radii, which at a saddle can be a mere contact. Energies count from the surface before the step, with any arriving gas far away. An imaginary wavenumber is from DFT's curvature along a direction that the optimiser's model gave, so its size is a lower limit. Stiff vibrations are the harmonic ones above 1300 cm⁻¹, of the atoms around the reacting bonds alone. A slab's gap and edges are those of the whole thin slab at its k-points, surface states and underside included, so they aren't the material's own. Where a molecule has no bound empty level, its LUMO is a state of its box. The dipole is the whole cell's, and is positive where its positive end is on top.", "in_order": [{"state": "the surface before the step", "is": "a minimum", "energy_eV": 0.0, "lengths_Å": {"O133–H164": 3.18, "O162–H148": 1.64, "O162–C160": 1.41, "C159–H164": 1.09, "O133–H148": 0.99}, "bonded_neighbours_Å": {"O133": "H148 0.99, Al107 1.79, Al105 1.84", "H148": "O133 0.99", "C159": "H163 1.09, H164 1.09, H165 1.10, C160 1.53", "C160": "H166 1.10, O162 1.41, C161 1.52, C159 1.53", "O162": "C160 1.41, Al154 1.80", "H164": "C159 1.09"}, "bader_charges_e": {"O133": -1.54, "H148": 0.64, "C159": 0.03, "C160": 0.64, "O162": -1.39, "H164": -0.01}, "gap_eV": {"r²SCAN+rVV10": 4.88, "HSE06-D3(BJ)": 5.53}, "band_edges_from_the_vacuum_eV": {"r²SCAN+rVV10": {"highest_filled": -5.76, "lowest_empty": -0.88}, "HSE06-D3(BJ)": {"highest_filled": -6.45, "lowest_empty": -0.92}}, "dipole_e_Å": 0.45}, {"state": "the path's start", "is": "a minimum", "energy_eV": 0.0, "lengths_Å": {"O133–H164": 3.03, "O162–H148": 1.64, "O162–C160": 1.41, "C159–H164": 1.09, "O133–H148": 0.98}}, {"state": "the saddle", "is": "a saddle", "energy_eV": 2.08, "lengths_Å": {"O133–H164": 1.04, "O162–H148": 0.97, "O162–C160": 1.67, "C159–H164": 1.78, "O133–H148": 1.99}, "angles_deg": {"C159–H164–O133": 172, "H148–O133–H164": 61, "C160–O162–H148": 99, "O133–H148–O162": 134}, "imaginary_wavenumber_per_cm": 232, "bonded_neighbours_Å": {"O133": "H164 1.04, Al107 1.80, Al105 1.88", "H148": "O162 0.97", "C159": "H163 1.09, H165 1.09, C160 1.46", "C160": "H166 1.09, C159 1.46, C161 1.51, O162 1.67", "O162": "H148 0.97, C160 1.67, Al154 1.89", "H164": "O133 1.04"}, "bader_charges_e": {"O133": -1.52, "H148": 0.59, "C159": -0.3, "C160": 0.25, "O162": -1.23, "H164": 0.55}, "gap_eV": {"r²SCAN+rVV10": 3.37, "HSE06-D3(BJ)": 3.83}, "dipole_e_Å": 0.26}, {"state": "the path's end", "is": "a minimum", "energy_eV": 0.46, "lengths_Å": {"O133–H164": 0.97, "O162–H148": 0.96, "O162–C160": 3.38, "C159–H164": 3.75, "O133–H148": 3.5}, "bonded_neighbours_Å": {"O133": "H164 0.97, Al107 1.80, Al105 1.87", "H148": "O162 0.96", "C159": "H163 1.08, H165 1.08, C160 1.33", "C160": "H166 1.09, C159 1.33, C161 1.49", "O162": "H148 0.96, Al154 1.79", "H164": "O133 0.97"}, "bader_charges_e": {"O133": -1.52, "H148": 0.55, "C159": -0.07, "C160": -0.03, "O162": -1.41, "H164": 0.63}, "gap_eV": {"r²SCAN+rVV10": 4.96, "HSE06-D3(BJ)": 5.59}, "dipole_e_Å": 0.53}, {"state": "the surface after the step", "is": "a minimum", "lengths_Å": {"O133–H164": 0.98, "O162–H148": 0.96, "O133–H148": 3.44}, "stiff_vibrations_per_cm": [3418, 3910], "bonded_neighbours_Å": {"O133": "H164 0.98, Al107 1.80, Al105 1.86", "H148": "O162 0.96", "O162": "H148 0.96, Al154 1.79", "H164": "O133 0.98"}, "bader_charges_e": {"O133": -1.53, "H148": 0.56, "O162": -1.42, "H164": 0.64}, "gap_eV": {"r²SCAN+rVV10": 5.0, "HSE06-D3(BJ)": 5.62}, "band_edges_from_the_vacuum_eV": {"r²SCAN+rVV10": {"highest_filled": -5.86, "lowest_empty": -0.86}, "HSE06-D3(BJ)": {"highest_filled": -6.52, "lowest_empty": -0.9}}, "dipole_e_Å": 0.49}, {"state": "the leaving gas", "is": "a molecule of C₃H₆", "bonded_neighbours_Å": {"C159": "H163 1.08, H165 1.08, C160 1.33", "C160": "H166 1.09, C159 1.33, C161 1.49"}, "bader_charges_e": {"C159": -0.04, "C160": -0.02}, "homo_lumo_gap_eV": {"r²SCAN+rVV10": 6.02, "HSE06-D3(BJ)": 6.58}}]}, "structures": {"about": "Positions in Å of the reacting groups and the atoms that hold them, with the vacuum along +z. The slab is periodic in its plane, so two bonded atoms may be printed a cell apart. The minima and saddles are r²SCAN+rVV10's.", "the path's start": "Al105 -2.69 6.73 11.41; Al107 -0.88 4.67 11.74; O133 -1.33 6.21 12.53; H148 -1.06 6.29 13.48; Al154 1.35 5.30 13.95; C159 -2.15 5.70 15.85; C160 -0.63 5.74 16.00; C161 -0.21 6.73 17.07; O162 -0.06 6.08 14.76; H163 -2.64 5.40 16.79; H164 -2.44 4.99 15.07; H165 -2.52 6.69 15.59; H166 -0.30 4.74 16.31; H167 0.88 6.75 17.16; H168 -0.54 7.74 16.79; H169 -0.63 6.48 18.04", "the saddle": "Al105 -2.69 6.72 11.40; Al107 -0.88 4.68 11.75; O133 -1.34 6.20 12.60; H148 -0.31 6.67 14.24; Al154 1.54 5.19 13.89; C159 -2.25 5.78 15.22; C160 -0.95 5.53 15.83; C161 -0.64 6.19 17.14; O162 0.24 6.17 14.86; H163 -2.82 4.86 15.07; H164 -1.76 6.04 13.53; H165 -2.84 6.51 15.78; H166 -0.64 4.49 15.81; H167 0.41 6.10 17.41; H168 -0.90 7.25 17.10; H169 -1.25 5.73 17.92", "the path's end": "Al105 -2.69 6.73 11.41; Al107 -0.87 4.67 11.74; O133 -1.30 6.22 12.55; H148 0.01 5.86 15.77; Al154 1.38 5.25 13.94; C159 -4.15 7.33 15.55; C160 -2.88 7.33 15.94; C161 -1.94 8.49 15.82; O162 -0.07 5.84 14.82; H163 -4.79 6.47 15.69; H164 -1.21 6.21 13.52; H165 -4.61 8.20 15.09; H166 -2.47 6.43 16.38; H167 -1.04 8.17 15.28; H168 -2.39 9.34 15.30; H169 -1.61 8.82 16.81"}, "run_times": ["search for the lowest product with the learned potential PET-MAD and D3(BJ), 2 runs (169 to 174 atoms): 605 to 775 s each on 16 vCPUs (AMD EPYC).", "first guesses at the step's saddles with the learned potential PET-MAD and D3(BJ), 2 runs (169 to 174 atoms): 635 to 685 s each on 16 vCPUs (AMD EPYC).", "relaxations with a learned potential, and not DFT, 2 runs (160 to 169 atoms): 28 to 53 s each on one shared H100.", "checks of the proposed structures with the learned potential PET-MAD and D3(BJ), 3 runs (169 to 174 atoms): 67 to 158 s each on 8 vCPUs (AMD EPYC, Intel Xeon).", "r²SCAN+rVV10 relaxation in our DFT code, with the learned potential PET-MAD choosing the steps, 10 runs (154 to 169 atoms): 34 to 110 s each on 16 vCPUs (AMD EPYC, Intel Xeon).", "r²SCAN+rVV10 single point in our DFT code, with a search for lower electronic states, 13 runs (154 to 169 atoms): 43 to 160 s each on 16 vCPUs (AMD EPYC, Intel Xeon).", "r²SCAN+rVV10 relaxation of a molecule in our DFT code, with the learned potential PET-MAD choosing the steps, 2 runs (9 to 20 atoms): 46 to 70 s each on 8 vCPUs (AMD EPYC, Intel Xeon).", "r²SCAN+rVV10 single point of a molecule in our DFT code, with a search for lower electronic states, 2 runs (9 to 20 atoms): 27 to 35 s each on 8 vCPUs (AMD EPYC).", "search for the step's paths with the learned potential PET-MAD and D3(BJ) (169 atoms): 5,196 s on 16 vCPUs (AMD EPYC).", "searches for saddles and their ends with a learned potential, and not DFT, 3 runs (169 atoms): 17 to 233 s each on one shared H100.", "turning groups about their bonds, with no energies: 2 s on 4 vCPUs (Intel Xeon).", "r²SCAN+rVV10 search for saddles and their ends in our DFT code, with the learned potential PET-MAD choosing the steps (169 atoms): 2,007 s on 16 vCPUs (Intel Xeon).", "rev-vdW-DF2 single point of a molecule in our DFT code, with a search for lower electronic states (9 atoms): 89 s on 8 vCPUs (Intel Xeon).", "RPBE single point of a molecule in our DFT code, with a search for lower electronic states (9 atoms): 69 s on 8 vCPUs (Intel Xeon).", "HSE06-D3(BJ) single point of a molecule in our DFT code, with a search for lower electronic states (9 atoms): 93 s on 8 vCPUs (Intel Xeon).", "ωB97M-V single point of a molecule in our DFT code, with a search for lower electronic states (9 atoms): 205 s on 8 vCPUs (Intel Xeon).", "rev-vdW-DF2 single point in our DFT code, with a search for lower electronic states (169 atoms): 49 s on 16 vCPUs (AMD EPYC).", "RPBE single point in our DFT code, with a search for lower electronic states (169 atoms): 32 s on 16 vCPUs (AMD EPYC).", "HSE06-D3(BJ) single point in our DFT code, with a search for lower electronic states (169 atoms): 17 s on one H200.", "ωB97M-V single point in our DFT code, with a search for lower electronic states (169 atoms): 23 s on one H200.", "rev-vdW-DF2 single points on 3 structures in our DFT code, with a search for lower electronic states (169 atoms): 195 s on 16 vCPUs (Intel Xeon).", "RPBE single points on 3 structures in our DFT code, with a search for lower electronic states (169 atoms): 204 s on 16 vCPUs (Intel Xeon).", "HSE06-D3(BJ) single points on 3 structures in our DFT code, with a search for lower electronic states (169 atoms): 42 s on one H100.", "ωB97M-V single points on 3 structures in our DFT code, with a search for lower electronic states (169 atoms): 88 s on one H100.", "r²SCAN+rVV10 force constants by finite differences in our DFT code, 4 runs (160 to 169 atoms): 262 to 1,949 s each on 16 vCPUs (AMD EPYC, Intel Xeon).", "r²SCAN+rVV10 force constants by finite differences in our DFT code (9 atoms): 522 s on 8 vCPUs (Intel Xeon)."]}